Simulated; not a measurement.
{"formula": "DyRuAsO", "space_group": "P4/nmm", "property": "optical response and colour of a metal", "method": {"name": "r²SCAN", "program": "our DFT code", "known_error": "In our tests on 21 metals, its reflectance near 633 nm missed the measured one by 4 percentage points in the median, but by 19 to 28 in copper, TiN and AuAl₂, and in an earlier test by 38 in VN."}, "notes": ["The spectrum is that of independent particles, without local fields or spin–orbit coupling. The free electrons' damping isn't calculated, but taken as 0.1 eV. The transitions between bands are smeared by 0.1 eV, and their lifetimes, which would smooth peaks and dips, are left out.", "A reflectance is a flat surface's at normal incidence, and the colour is that of its mirror reflection in daylight. They and ε are means over polarisations. The film is free-standing and has that mean ε, and the sunlight is AM1.5G. The sphere is far smaller than the wavelength, and a value for a range is a mean over photon energy.", "The 4f electrons of Dy are held in the core, so every transition from or to them is missing.", "The lowest plasmon is taken as the first energy at which ε₁ rises through zero with an ε₂ under 2, or under 5 if that zero is sharp. The strongest peak of energy loss can lie far higher. Over 8 eV ε₁ often grazes zero, so the plasmon can be many eV wide, and another zero could have counted. Its energy hasn't been tested against measurement.", "The remaining notes are on the crystal's structure and ground state.", "Dy is calculated as trivalent, with its 4f electrons held in the core, so their moment and levels are left out. Its PAW file is pslibrary's, regenerated with an added f projector that was set by agreement with VASP."], "values": {"unscreened_plasma_energy_of_free_electrons_eV": 2.83, "least_unscreened_plasma_energy_over_polarisations_eV": 0.42, "polarisation_of_plasmon_and_onset": "across c", "lowest_plasmon_eV": 17.03, "interband_onset_eV": null, "reflectance_percent": {"450 nm": 41, "550 nm": 48, "633 nm": 44, "650 nm": 43}, "permittivity_at_633_nm": {"ε1": 17, "ε2": 13}, "interband_ε2": {"0.5 eV": 4.5, "0.75 eV": 4.8, "1 eV": 4.7, "1.25 eV": 4.9, "1.5 eV": 4.4, "2 eV": 14, "3 eV": 10, "5 eV": 5.3}, "colour_CIELAB": {"L*": 74, "a*": -5, "b*": 6, "C*": 7}, "sunlight_absorbed_by_an_opaque_piece_percent": 60, "daylight_through_a_10_nm_film_percent": 25, "width_of_hyperbolic_range_eV": 0.35, "absorption_of_a_small_sphere_in_water_um2_per_um3": {"400 to 700 nm": 13, "700 to 1350 nm": 3.8}, "mean_interband_ε2_from_800_to_2500_nm": 4.7}, "structure": {"origin_choice": 2, "cell": {"a": 4.015, "c": 8.054}, "sites": [["Dy", "2c", 0.25, 0.25, 0.3708], ["Ru", "2a", 0.75, 0.25, 0], ["As", "2c", 0.25, 0.25, 0.8343], ["O", "2b", 0.75, 0.25, 0.5]], "relaxed_in": "r²SCAN", "starting_structure": "a measured one from the Crystallography Open Database"}, "ground_state": {"method": "r²SCAN", "program": "our DFT code", "energy_above_hull_meV_per_atom": 0, "magnetic_order_without_4f_moments": "none"}, "notes_on_the_results": {"notes": ["The free electrons' plasma energy is 2.83 eV (3.5 across c and 0.4 along c). The plasmon is given for light polarised across c, where the crystal conducts best. That polarisation's ε₁ first rises through zero at 0.87 eV, but with an ε₂ of 9.0 that is too damped to count as a plasmon. The lowest zero that is sharp, or has little loss, is the plasmon at 17.03 eV.", "Up to 8 eV, the mean ε₂ of the transitions between bands has local peaks of 19 at 2.2 eV and 9.6 at 5.8 eV. For light polarised across c, the ε₂ of the transitions between bands is already over 1 at 0.3 eV, the lowest energy that is looked at, so no onset is given. A clear window, in which it stays under 1 just above the plasmon, is looked for only where the plasmon lies under 5 eV.", "At 633 nm, depending on the polarisation, it reflects 46% across c and 39% along c, a contrast of 7 points.", "Between 0.5 and 5 eV, a small sphere of it in water absorbs with its most prominent peak at 3.92 eV, where its cross-section for each volume is 49 μm² per μm³ and ε is −1.3 + 5.1i for the polarisation that absorbs most. The sphere's plasmon needs ε₁ near −3.5 and a small ε₂.", "From 0.3 eV, the lowest energy that is looked at, to 0.65 eV the crystal is hyperbolic: ε₁ is negative for one polarisation and positive for another, and in both larger in size than ε₂. The loss matters least at 0.48 eV, where ε is −38 + 18i across c and 9.5 + 0.38i along c. Its upper end is set by the negative ε₁, and just beyond it ε is −10 + 11i across c.", "The remaining notes are on the crystal's structure and ground state.", "The crystal's relaxation began in space group Pmmn with 8 atoms in the primitive cell, and ended within 0.03 Å of the higher symmetry of space group P4/nmm."]}, "run_times": {"this_property": ["Our DFT code, r²SCAN single point with independent-particle optics (8 atoms, 486 k-points, 60 empty bands): 6.9 min on 4 vCPUs (AMD EPYC)."]}}